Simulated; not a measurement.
{"formula": "Sr(BF4)F", "space_group": "C2/c", "property": "spin–orbit splittings at the band edges", "method": {"name": "r²SCAN with spin–orbit coupling", "program": "dft", "known_error": "In our tests on 11 semiconductors with no atom heavier than tellurium, r²SCAN's split-off energies were typically 5% under the measured ones (in Carrier and Wei, arXiv:cond-mat/0403409), while its gaps are usually too narrow, and its spin splittings have had only one test against measurement (Sakano et al., arXiv:1205.3005)."}, "notes": ["The bands, and so the gap, were made self-consistent with spin–orbit coupling, with no atom moved.", "The crystal has an inversion, which with time reversal keeps every level twofold, so no band's spins are split.", "The remaining notes are on the crystal's structure and ground state.", "The gap of a halide in r²SCAN is typically 25 to 35% too narrow, by our tests."], "values": {"r²SCAN_gap_without_the_coupling_eV": 6.84, "r²SCAN_gap_with_the_coupling_eV": 6.84, "valence_top_at": "Γ", "conduction_bottom_at": "Γ", "valence_spin_splitting_meV": 0, "valence_spin_splitting_coefficient_α_eV_Å": 0, "conduction_spin_splitting_meV": 0, "conduction_spin_splitting_coefficient_α_eV_Å": 0}, "structure": {"cell": {"a": 8.588, "b": 7.934, "c": 8.4, "beta": 117.6}, "sites": [["Sr", "4c", 0.25, 0.25, 0], ["B", "4e", 0, 0.1382, 0.25], ["F", "4e", 0, 0.6653, 0.25], ["F", "8f", 0.0869, 0.2388, 0.1799], ["F", "8f", 0.1227, 0.0357, 0.3872]], "relaxed_in": "r²SCAN", "starting_structure": "a calculated one from the Alexandria database"}, "ground_state": {"method": "r²SCAN", "program": "dft", "energy_above_hull_meV_per_atom": 99, "magnetic_order": "none"}, "notes_on_the_results": {"notes": ["Without the coupling, neither edge is a threefold level that lies clear of the other bands, so no split-off energy is given."]}, "run_times": {"this_property": ["r²SCAN+SOC single point with band energies (14 atoms, 36 k-points, with a search for the band edges over many further k-points): 12 s on 16 vCPUs (AMD EPYC)."]}}